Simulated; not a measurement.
{"molecule": "B(NH2)", "what": "The cross section and rate for the ionisation of amidoboron by electrons, with its polarisability, in the gas", "formula": "H2BN", "ligands": {"NH2": "amido"}, "about": "Each species is calculated as one molecule in vacuum, in its lowest form found. Molecules are chosen to fill series, and some have never been made.", "series": ["The ions of M(NH2), in the gas", "The ions of BX, in the gas", "The ions of BHₙ(NH2), in the gas", "The ions of BMeₙ(NH2), in the gas", "The ions of BFₙ(NH2), in the gas", "The ions of BClₙ(NH2), in the gas", "The ions of B(NH2)ₙ, in the gas"], "method": {"structure": "The lowest form found of the neutral, a singlet, from starts that the learned potential OrbMol-v2 proposed. It was relaxed in ωB97X-D3(BJ), in PySCF.", "cross_section": "The binary-encounter-Bethe (BEB) model of Kim and Rudd (Phys. Rev. A 50, 3954), a formula with no fitted constant, on the binding and kinetic energies of Hartree–Fock orbitals from PySCF 2.15.1. Those are in def2-TZVP. The level with the largest share (100%) of the orbital that ωB97X-D3(BJ)'s ion lacks is moved to ωB97M-V's vertical ionisation energy, as is any that lies above that, and the others keep Hartree–Fock's energies, which are often too deep. The rates depend strongly on those levels, so they're rougher than the peak. It's the total over all the ions that a collision gives, but leaves out excitation followed by autoionisation. Orbitals of like energies are listed together.", "on_G₀W₀'s_levels": "The same sum, on ωB97X-D3(BJ)'s orbitals in that basis, with their binding energies from PySCF's G₀W₀ (density-fitted, by analytic continuation), and with no level moved. Each estimates a band of the photoelectron spectrum, without spin–orbit coupling, though beyond about 20 eV a real band often breaks up into satellites. Levels that DFT puts deeper than 40 eV only keep DFT's energies, and are marked so. A level's make-up is Löwdin's, in the free atoms' orbitals.", "dipole_and_polarisability": "ωB97M-V without its VV10 term, in PySCF, with all electrons in x2c-TZVPPall and diffuse functions. The polarisability is the electronic part alone, from the dipole in small static fields."}, "checks_against_measurements": ["On 13 measured peak cross sections of main-group molecules (etchants, CO2 and halides of Si, Ga, Ge and Sn), BEB on Hartree–Fock's levels is off by a mean of 1.54 Å² (20.6%), and it misses the limits that were set beforehand (20% in values, 50% in their differences, and 85% of those with the right sign). Its mean signed error is -9.8%, and its largest is 3.71 Å². Its differences between related molecules are 38% off, and 10 of the 11 that are clearly not zero have the right sign. On those 13, BEB on G₀W₀'s levels is off by 22.7%, and misses the limits too. On 7 more (alcohols, oxides of nitrogen and C2H2), which are too few to judge, the two are off by 12.5% and 20.6%, or 16.1% and 19.5% with a rough value for SiMe4.", "The rates, and the cross sections away from the peak, aren't checked.", "On 240 measured photoelectron bands up to 20 eV, of 50 small closed-shell molecules with no metal (matched in order), G₀W₀ is off by a mean of 0.24 eV (1.6%) and at most 1.0 eV, which passes the limit of 3% that was set beforehand. On 58 measured first bands of closed shells, many with heavy atoms, G₀W₀ is off by a mean of 0.15 eV (1.3%) and at most 0.5 eV, which passes the limit of 3% that was set beforehand. Radicals' aren't checked.", "On 16 measured polarisabilities (of hydrides, halides, three metallocenes and OsO4), ωB97M-V is off by a mean of 0.31 Å³ (3.6%), which passes the limit of 6% that was set beforehand, as do its trends. It had no case like this one, so this counts as unchecked."], "vertical_ionisation_energy_eV": {"ωB97M-V": 9.12, "PBE0-D3(BJ)": 8.87, "r²SCAN-D4": 8.71, "B2GP-PLYP-D3(BJ)": 8.92, "CCSD(T)": 9.14}, "Hartree–Fock_orbitals_[binding_eV,kinetic_eV,electrons]": [[9.2, 24.8, 2, "moved to the ionisation energy"], [12.9, 38.2, 2], [19.3, 35.4, 2], [19.6, 42.5, 2], [32.6, 51.4, 2], [207.9, 297.1, 2], [424.0, 601.7, 2]], "BEB_cross_section_Å²": {"10 eV": 0.168, "12 eV": 0.558, "15 eV": 1.19, "20 eV": 2.08, "30 eV": 3.43, "50 eV": 4.45, "70 eV": 4.62, "100 eV": 4.44, "200 eV": 3.46, "500 eV": 2.02, "1000 eV": 1.22}, "its_peak": {"eV": 69, "Å²": 4.62}, "BEB_rate_coefficient_for_Maxwellian_electrons_m³_per_s": {"kT = 2 eV": {"value": 2.5e-16, "with_the_methods'_highest_and_lowest_ionisation_energies": [2.5e-16, 3.3e-16]}, "kT = 3 eV": {"value": 1.6e-15, "with_the_methods'_highest_and_lowest_ionisation_energies": [1.6e-15, 2e-15]}, "kT = 5 eV": {"value": 8.5e-15, "with_the_methods'_highest_and_lowest_ionisation_energies": [8.5e-15, 9.6e-15]}, "kT = 10 eV": {"value": 3.7e-14, "with_the_methods'_highest_and_lowest_ionisation_energies": [3.7e-14, 4e-14]}}, "on_G₀W₀'s_levels": {"G₀W₀_levels_[binding_eV,kinetic_eV,electrons,make-up]": [[9.1, 26.5, 2, "59% B 2s, 30% B 2p"], [12.4, 38.9, 2, "84% N 2p"], [18.5, 43.3, 2, "70% N 2p"], [18.6, 36.2, 2, "66% N 2p, 29% H 1s"], [28.8, 52.2, 2, "61% N 2s, 23% H 1s"], [187.4, 296.4, 2, "100% B 1s", "DFT's"], [392.8, 601.2, 2, "100% N 1s", "DFT's"]], "BEB_cross_section_Å²": {"10 eV": 0.163, "12 eV": 0.539, "15 eV": 1.21, "20 eV": 2.15, "30 eV": 3.55, "50 eV": 4.64, "70 eV": 4.82, "100 eV": 4.62, "200 eV": 3.61, "500 eV": 2.1, "1000 eV": 1.27}, "its_peak": {"eV": 69, "Å²": 4.82}, "BEB_rate_coefficient_for_Maxwellian_electrons_m³_per_s": {"kT = 2 eV": 2.5e-16, "kT = 3 eV": 1.6e-15, "kT = 5 eV": 8.7e-15, "kT = 10 eV": 3.8e-14}, "agreement": "Its first level, at 9.12 eV, is within 1% of ωB97M-V's vertical ionisation energy. Its peak is 4% above that on Hartree–Fock's levels, and its rate at kT = 3 eV is 1% above theirs."}, "in_ωB97M-V": {"dipole_moment_D": 3.75, "mean_polarisability_Å³": 4.76}, "atoms_in_ωB97X-D3(BJ)_Å": "B 0.000 0.000 0.000; N 0.700 0.721 -0.941; H 1.406 0.305 -1.534; H 0.550 1.710 -1.094", "run_times": ["ωB97X-D3(BJ) relaxations of a neutral species, with its vibrations, and its single points in four functionals and with spin–orbit coupling, and its ions at that structure, its Hartree–Fock orbitals and its dipole in small fields, in PySCF (4 atoms): 45 s on 4 vCPUs (AMD EPYC).", "ωB97X-D3(BJ) single points of a neutral and its cation, with the neutral's Hartree–Fock orbitals and G0W0 levels, in PySCF (4 atoms): 7 s on 4 vCPUs (AMD EPYC)."]}